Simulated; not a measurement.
{"subject": "Segregation of Si in place of Ni to the Σ3 (111)[1-10] symmetric tilt boundary of NiSi2 (fluorite)", "series": ["Guests in place of Ni at the Σ3 (111)[1-10] symmetric tilt boundary of NiSi2 (fluorite), in which the guest changes", "Si in place of Ni at the grain boundaries of NiSi2 (fluorite), in which the boundary changes"], "method": "Plane-wave PAW r²SCAN, at a cutoff of 480 eV, with no spin–orbit coupling, zero-point energy or entropy. The periodic cell has 210 sites and one guest for every 0.88 nm² of the boundary, 10.1 Å from its images. Its size is fixed, and its second boundary, whose atoms are held, is 16.4 Å away. The learned potential PET-MAD proposed forms at the boundary from 14 starts. r²SCAN relaxed 2 of those forms, mostly the likeliest to be lowest. The perfect crystal, in a cell of 96 sites, was searched likewise. A guest beside a vacancy wasn't tried, and a large one may lie lower there. Relaxations ran to 0.015 eV/Å, looser than the program's default, on 4 k-points with a Gaussian smearing of 0.25 eV. Each energy is a single point on 21 k-points, at a smearing of 0.15 eV, with a search for lower electronic states, extrapolated to no smearing. In those the program solves a few k-points and interpolates to the rest, which isn't its default, and the search's trials take a coarser mesh. The other cells' meshes are about as dense. The other methods are such single points on r²SCAN's lowest structures, scaled to their own volume of NiSi2: PBEsol (360 eV, lengths × 1.0007) and RPBE (360 eV, lengths × 1.0174). Neighbours are an element's atoms up to 1.25 times as far as its nearest. A segregation energy is a form's energy less that of the guest's lowest form in the perfect crystal, so a negative one means that the boundary binds it. Whether the guest would dissolve or precipitate isn't tested.", "known_errors": "In our tests on 6 cases in conducting compounds, twice the area moved the lowest segregation energy by 0.03 eV on average (3% of the mean size, and at most 0.05 eV), and the change in the work of separation by 0.02 eV on average (2% of the mean size, and at most 0.03 eV). Harder searches on other potentials found a form over 0.05 eV lower, in the bulk or at the boundary, in 1 of 20 random cases, and on the faces in 1 of 20. The wider cells were of NiAl, RuAl and TiN, the searches were in those, ZrN and TaN, and neither had a silicide or an antisite. ", "lab_check": "Too few measurements could be compared to pass or fail our segregation energies in conducting compounds. Against the only one, a loosely measured free energy in NiAl, r²SCAN bound the guest too strongly, by 438% of the measured size.", "clean_boundary": {"method": "r²SCAN", "crystal": "fluorite", "sigma": 3, "disorientation_deg": 60.0, "energy_J_m2": 0.639, "excess_volume_A": 0.82, "work_of_separation_J_m2": 1.59, "roomiest_hole_radius_A": 2.51, "roomiest_hole_radius_in_the_bulk_A": 2.33, "repeat_in_coincidence_cells": 1, "found_by": "A search of 7,980 trials on interatomic potentials, ranked by the learned PET-MAD, varied the grains' slide, the boundary's number of atoms and its repeat, at the crystal's composition. r²SCAN relaxed the lowest candidates, and this is the lowest of those that ended soundly, or the simplest that ties with it."}, "in_the_perfect_crystal": [{"form": "in place of Ni", "r²SCAN": {"site_without_the_guest": {"neighbours": "8 Si at a mean 2.33 Å", "Voronoi_volume_A3": 11.0}, "guest_to_neighbours_A": {"Si": [2.44, 2.44, 2.44, 2.44, 2.44, 2.44, 2.44, 2.44]}, "guest_Voronoi_volume_A3": 12.6, "largest_move_of_the_host_A": 0.11, "guest_Bader_charge_e": 0.21}}], "at_the_boundary": [{"form": "in place of Ni, 2.1 Å from the plane", "such_places_per_nm2": 15.92, "r²SCAN": {"site_without_the_guest": {"neighbours": "7 Si at a mean 2.31 Å", "Voronoi_volume_A3": 12.6}, "guest_off_that_site_A": 0.41, "guest_to_neighbours_A": {"Si": [2.45, 2.45, 2.45, 2.51, 2.52, 2.52, 2.53]}, "guest_Voronoi_volume_A3": 15.8, "largest_move_of_the_host_A": 0.22, "guest_Bader_charge_e": -0.29}}], "cohesion": {"method": "The cell is parted at the weakest cut that was found for the clean boundary (others may be as weak) by 13 Å of vacuum, with a dipole correction, and relaxed. The change in the work of separation is the guest's energy on the faces less that in its lowest form at the boundary (Rice and Wang's measure), so a positive one strengthens it and a negative one embrittles it. This is ideal brittle parting, with no plasticity, and it matters only as far as the guest gathers there. r²SCAN relaxed 1 of the potential's forms on the faces.", "lab_check": "Too few measurements could be compared to pass or fail our changes to cohesion in conducting compounds. r²SCAN had the right sign for 0 of 2 guests that mechanical tests find to strengthen NiAl's boundaries, or for 2 of 2 with the guest left where the cut finds it. No other compound was checked.", "with_the_guest_in_its_lowest_form_on_or_just_under_either_face": {"form": "1.4 Å beyond the outermost plane of a face that ends in Si, with one Ni site left empty 2.1 Å away", "r²SCAN": {"site_without_the_guest": {"neighbours": "7 Si at a mean 2.30 Å"}, "guest_off_that_site_A": 2.08, "guest_to_neighbours_A": {"Si": [2.41, 2.41, 2.41]}, "largest_move_of_the_host_A": 0.21, "guest_Bader_charge_e": 0.19, "change_in_work_function_eV": 0.15, "segregation_energy_eV": -1.01}, "change_in_work_of_separation_eV_per_guest": {"r²SCAN": -0.02, "PBEsol": 0.2, "RPBE": 0.13}, "at_this_coverage": {"r²SCAN": {"J_m2": 0.0, "percent_of_the_clean_work": -0.2}}, "agreement": "In PBEsol and RPBE it raises the work of separation of the boundary. In r²SCAN the value is within 0.05 eV of zero. They span 0.22 eV, or 110% of the largest."}, "with_the_guest_left_where_that_cut_finds_it": "the same form"}, "structure": {"about": "The lowest form at the boundary, relaxed in r²SCAN, in Å, from the guest outwards. The boundary is normal to z.", "cell": [[9.521, -3.298, 0.0], [7.617, 6.597, 0.0], [0.0, 0.0, 32.734]], "atoms": "Si 0.00 0.00 0.00; Si 2.06 -1.19 0.58; Si -0.01 2.38 0.58; Si -2.06 -1.19 0.58; Si 1.97 1.14 -1.07; Si 0.00 -2.28 -1.06; Si -1.98 1.13 -1.06; Si 0.00 0.00 -2.53; Si -1.90 -1.10 2.95; Si 0.00 2.20 2.95; Si 1.91 -1.10 2.95; Ni 0.00 0.00 3.77; Ni 1.87 3.29 -0.42; Ni 3.79 0.00 -0.42; Ni 1.91 -3.28 -0.42; Ni -1.90 3.28 -0.42; Ni -3.80 -0.02 -0.42; Ni -1.90 -3.29 -0.42; Ni -1.88 1.08 -3.43; Ni 1.87 1.08 -3.44; Ni 0.00 -2.17 -3.43; Si 3.82 2.22 0.49; Si 0.01 -4.42 0.49; Si -3.84 2.20 0.49; Si -0.01 4.43 -1.04; Si 3.84 -2.21 -1.04; Si -3.84 -2.23 -1.04; Si 3.81 -0.01 -2.66; Si 1.89 3.30 -2.67; Si -1.91 3.30 -2.66; Si 1.91 -3.30 -2.67; Si -1.92 -3.30 -2.66; Si -3.82 -0.01 -2.67; Si -0.01 2.21 -4.20; Si 1.91 -1.11 -4.20; Si -1.92 -1.11 -4.20; Si 1.91 1.10 4.37; Si -1.91 1.10 4.37; Si 0.00 -2.21 4.37; Si 3.81 2.20 2.89; Si -3.81 2.20 2.89; Si 0.00 -4.40 2.89; Ni -1.91 3.29 3.77; Ni 3.81 0.00 3.77; Ni 1.90 3.30 3.77; Ni -3.81 0.00 3.77; Ni -1.90 -3.30 3.77; Ni 1.90 -3.30 3.77; Ni -0.01 4.40 -3.46; Ni 3.82 -2.20 -3.46; Ni -3.82 -2.21 -3.46; Si -5.72 -1.10 0.48; Si 5.71 1.10 -0.99; Si 0.00 0.00 6.00; Si 3.80 2.18 -4.17; Si -3.79 2.19 -4.17; Si -0.01 -4.38 -4.17; Si 0.00 -2.18 -5.75; Si -1.89 1.09 -5.75; Si 1.89 1.09 -5.75; Si 0.00 4.40 4.36; Si 3.81 -2.20 4.36; Si -3.81 -2.20 4.36; Si -5.71 -1.10 2.88; Ni 5.71 1.10 -3.44; Ni 1.90 -1.10 -6.54; Ni -0.01 2.20 -6.54; Ni -1.91 -1.10 -6.54; Si -1.91 -3.30 6.00; Si -3.81 0.00 6.00; Si 1.91 -3.30 6.00; Si 3.81 0.00 6.00; Si -1.90 3.30 6.00; Si 1.90 3.30 6.00; Ni 0.00 -2.20 6.79; Ni 1.90 1.10 6.79; Ni -1.90 1.10 6.79; Si -5.72 -1.10 -4.19; Si 3.81 -2.20 -5.77; Si 0.00 4.40 -5.77; Si -3.81 -2.20 -5.77; Si 5.71 1.10 4.35; Si 0.00 0.00 -7.30; Si -1.90 -1.10 7.52; Si 1.91 -1.10 7.52; Si 0.00 2.20 7.52; Ni -0.01 -4.38 -6.51; Ni 3.80 2.19 -6.51; Ni -3.80 2.20 -6.51; Ni -3.81 -2.20 6.79; Ni 3.81 -2.20 6.79; Ni 0.00 4.40 6.79; Si 5.71 1.10 -5.75; Si 3.81 0.00 -7.29; Si 1.90 -3.30 -7.30; Si -1.92 -3.30 -7.29; Si -1.91 3.31 -7.29; Si 1.90 3.30 -7.30; Si -3.81 0.00 -7.30; Si 0.00 -4.40 7.52; Si -3.81 2.20 7.52; Si 3.81 2.20 7.52; Ni -5.72 -1.10 -6.53; Ni 5.71 1.10 6.79; Si 1.90 -1.09 -8.88; Si -1.91 -1.09 -8.88; Si 0.00 2.21 -8.88; Si 0.00 -2.19 9.10; Si 1.90 1.10 9.10; Si -1.91 1.10 9.10; Si -5.71 -1.10 7.53; Ni 0.00 0.01 -9.60; Si -0.01 -4.39 -8.87; Si 3.80 2.20 -8.87; Si -3.81 2.20 -8.87; Ni 1.90 -1.10 9.87; Si 3.81 -2.20 9.10; Ni -1.91 -1.10 9.87; Si -3.81 -2.19 9.10; Ni 0.00 2.20 9.87; Si 0.00 4.40 9.10; Ni 3.81 0.00 -9.59; Ni -1.91 -3.29 -9.59; Ni 1.90 -3.29 -9.60; Ni -1.91 3.31 -9.59; Ni -3.81 0.01 -9.60; Ni 1.90 3.30 -9.60; Si -5.72 -1.09 -8.88; Si -0.01 -2.19 -10.39; Si 1.90 1.10 -10.39; Si -1.91 1.11 -10.39; Si 0.00 0.00 10.63; Ni 0.00 -4.39 9.87; Ni 3.81 2.20 9.87; Si 5.71 1.10 9.10; Ni -3.81 2.20 9.87; Si 3.80 -2.19 -10.39; Si -3.81 -2.19 -10.40; Si 0.00 4.40 -10.40; Si 1.90 -3.29 10.63; Si 3.81 0.00 10.63; Si -1.91 -3.29 10.63; Si 1.90 3.30 10.63; Si -3.81 0.00 10.63; Si -1.91 3.30 10.63; Ni -5.71 -1.10 9.87; Si 5.71 1.11 -10.40; Si 0.00 0.01 -12.05; Si 1.90 -1.09 12.21; Si -1.91 -1.09 12.21; Si 0.00 2.21 12.21; Si -1.91 -3.29 -12.05; Si 1.90 -3.29 -12.05; Si 3.81 0.01 -12.04; Si -3.81 0.01 -12.05; Si 1.90 3.31 -12.05; Si -1.91 3.31 -12.05; Ni 0.00 -2.19 -12.62; Ni 1.90 1.11 -12.62; Ni -1.91 1.11 -12.62; Ni 0.00 0.01 12.93; Si 0.00 -4.39 12.21; Si 3.80 2.20 12.21; Si -3.81 2.21 12.21; Ni 3.81 -2.19 -12.62; Ni -3.81 -2.19 -12.62; Ni 0.00 4.41 -12.62; Ni 1.90 -3.29 12.94; Ni 3.80 0.01 12.93; Ni -1.91 -3.29 12.93; Ni 1.90 3.30 12.94; Ni -3.81 0.01 12.94; Ni -1.91 3.31 12.93; Si -5.72 -1.09 12.22; Si 1.90 -1.09 -13.50; Si -1.91 -1.09 -13.50; Si 0.00 2.21 -13.50; Ni 5.71 1.11 -12.63; Si 0.00 -2.19 13.73; Si 1.90 1.11 13.73; Si -1.91 1.11 13.73; Si 0.00 -4.39 -13.50; Si 3.81 2.21 -13.50; Si -3.81 2.21 -13.50; Si 3.80 -2.19 13.73; Si -3.81 -2.19 13.73; Si 0.00 4.40 13.73; Si -5.71 -1.09 -13.50; Si 5.71 1.11 13.73; Si 0.00 0.01 15.39; Si 1.90 -3.28 15.39; Si -1.91 -3.29 15.39; Si 3.81 0.01 15.39; Si -3.81 0.01 15.39; Si 1.90 3.31 15.39; Si -1.91 3.31 15.39; Si 1.90 -1.09 -15.90; Si -1.91 -1.09 -15.90; Si 0.00 2.21 -15.90; Ni 0.00 -2.19 15.96; Ni 1.90 1.11 15.96; Ni -1.91 1.11 15.96; Si 0.00 -4.39 -15.90; Si 3.81 2.21 -15.90; Si -3.81 2.21 -15.90; Ni 3.81 -2.19 15.96; Ni -3.81 -2.19 15.96; Ni 0.00 4.41 15.96; Si -5.71 -1.09 -15.90; Ni 5.71 1.11 15.96"}, "run_times": ["relaxations with the learned potential PET-MAD, which propose the guest's sites, 3 runs (96 to 210 atoms): 72 to 289 s each on 16 vCPUs (AMD EPYC, Intel Xeon).", "r²SCAN relaxation, 2 runs (96 atoms): 52 to 83 s each on 8 vCPUs (AMD EPYC).", "r²SCAN single point, with a search for lower electronic states, in the DFT code, 2 runs (96 atoms): 371 to 416 s each on 8 vCPUs (AMD EPYC).", "PBEsol stresses of the perfect crystal, for its lattice, in the DFT code (3 atoms): 6 s on 16 vCPUs (AMD EPYC).", "PBEsol single point, with a search for lower electronic states, in the DFT code, 2 runs (96 atoms): 155 to 204 s each on 8 vCPUs (AMD EPYC).", "RPBE stresses of the perfect crystal, for its lattice, in the DFT code (3 atoms): 6 s on 16 vCPUs (AMD EPYC).", "RPBE single point, with a search for lower electronic states, in the DFT code, 2 runs (96 atoms): 173 to 210 s each on 8 vCPUs (AMD EPYC).", "r²SCAN relaxation, 3 runs (210 atoms): 12 to 29 s each on one H200.", "r²SCAN relaxation, 5 runs (210 atoms): 168 to 303 s each on 16 vCPUs (AMD EPYC).", "r²SCAN single point, with a search for lower electronic states, in the DFT code, in which at least one calculation stopped for want of memory (210 atoms): 977 s on 16 vCPUs (AMD EPYC).", "r²SCAN single point, with a search for lower electronic states, in the DFT code, 3 runs (210 atoms): 56 to 90 s each on one H200.", "r²SCAN single point, with a search for lower electronic states, in the DFT code (210 atoms): 1,390 s on 16 vCPUs (AMD EPYC).", "PBEsol single point, with a search for lower electronic states, in the DFT code (210 atoms): 531 s on 16 vCPUs (AMD EPYC).", "PBEsol single point, with a search for lower electronic states, in the DFT code, 2 runs (210 atoms): 24 to 46 s each on one H200.", "RPBE single point, with a search for lower electronic states, in the DFT code (210 atoms): 485 s on 16 vCPUs (Intel Xeon).", "RPBE single point, with a search for lower electronic states, in the DFT code, 3 runs (210 atoms): 28 to 42 s each on one H200.", "PBEsol single point, with a search for lower electronic states, in the DFT code (210 atoms): 31 s on one H100."]}